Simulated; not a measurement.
{"formula": "Sc3Cu6Ga5", "space_group": "Immm", "property": "optical response and colour of a metal", "method": {"name": "r²SCAN", "program": "dft", "known_error": "In our tests on 21 metals, its reflectance near 633 nm missed the measured one by 4 percentage points in the median, but by 19 to 28 in copper, TiN and AuAl₂, and in an earlier test by 38 in VN."}, "notes": ["The spectrum is that of independent particles, without local fields or spin–orbit coupling. The free electrons' damping isn't calculated, but taken as 0.1 eV. The transitions between bands are smeared by 0.1 eV, and their lifetimes, which would smooth peaks and dips, are left out.", "A reflectance is a flat surface's at normal incidence, and the colour is that of its mirror reflection in daylight. They and ε are means over polarisations. The film is free-standing and has that mean ε, and the sunlight is AM1.5G. The sphere is far smaller than the wavelength, and a value for a range is a mean over photon energy. The dip is the lowest clear local minimum from 390 to 750 nm, and its place is only rough.", "r²SCAN puts the filled d bands of Cu too high, so any transitions from them begin too low, in a true metal by some tenths of an eV.", "The lowest plasmon is taken as the first energy at which ε₁ rises through zero with an ε₂ under 2, or under 5 if that zero is sharp. The strongest peak of energy loss can lie far higher. Over 8 eV ε₁ often grazes zero, so the plasmon can be many eV wide, and another zero could have counted. Its energy hasn't been tested against measurement."], "structure": {"cell": {"a": 4.153, "b": 8.609, "c": 11.832}, "sites": [["Sc", "2a", 0, 0, 0], ["Sc", "4i", 0, 0, 0.2961], ["Cu", "4h", 0, 0.1738, 0.5], ["Cu", "8l", 0, 0.2781, 0.1287], ["Ga", "2d", 0.5, 0, 0.5], ["Ga", "8l", 0, 0.3547, 0.3381]], "relaxed_in": "r²SCAN", "starting_structure": "a calculated one from the Alexandria database"}, "values": {"unscreened_plasma_energy_of_free_electrons_eV": 4.26, "least_unscreened_plasma_energy_over_polarisations_eV": 3.25, "polarisation_of_plasmon_and_onset": "along b", "lowest_plasmon_eV": 14.36, "interband_onset_eV": null, "reflectance_percent": {"450 nm": 46, "550 nm": 52, "633 nm": 60, "650 nm": 61}, "permittivity_at_633_nm": {"ε1": -7.0, "ε2": 15}, "dip_in_reflectance": {"wavelength_nm": 390, "reflectance_percent": 43}, "interband_ε2": {"0.5 eV": 87, "0.75 eV": 51, "1 eV": 40, "1.25 eV": 29, "1.5 eV": 23, "2 eV": 14, "3 eV": 11, "5 eV": 9.4}, "plasmonic_quality_−ε1/ε2_at_633_nm": 0.47, "colour_CIELAB": {"L*": 77, "a*": 4, "b*": 7, "C*": 8}, "sunlight_absorbed_by_an_opaque_piece_percent": 38, "daylight_through_a_10_nm_film_percent": 33, "width_of_hyperbolic_range_eV": 0.0, "absorption_of_a_small_sphere_in_water_um2_per_um3": {"400 to 700 nm": 20, "700 to 1350 nm": 5.1}, "mean_interband_ε2_from_800_to_2500_nm": 42}, "ground_state": {"method": "r²SCAN", "program": "dft", "energy_above_hull_meV_per_atom": 3, "magnetic_order": "none"}, "notes_on_the_results": {"notes": ["The free electrons' plasma energy is 4.26 eV (4.6 along a, 4.8 along b and 3.2 along c). The plasmon is given for light polarised along b, where the crystal conducts best. That polarisation's ε₁ first rises through zero at 3.07 eV, but with an ε₂ of 9.0 that is too damped to count as a plasmon. The lowest zero that is sharp, or has little loss, is the plasmon at 14.36 eV.", "For light polarised along b, the ε₂ of the transitions between bands is already over 1 at 0.3 eV, the lowest energy that is looked at, so no onset is given. A clear window, in which it stays under 1 just above the plasmon, is looked for only where the plasmon lies under 5 eV.", "At 633 nm, by axis, ε is −4.1 + 12i along a, −9.4 + 19i along b and −7.4 + 13i along c. Depending on the polarisation, it reflects 54% along a, 64% along b and 61% along c, a contrast of 10 points.", "The absorption of a small sphere of it in water has no strong, clear peak between 0.5 and 5 eV, but rises to 57 μm² per μm³ by 5 eV. The sphere's plasmon needs ε₁ near −3.5 and a small ε₂.", "From 2.24 eV to 3.19 eV, ε₁ is negative for one polarisation and positive for another, and that is the widest of several such stretches. But to count as hyperbolic it has to be larger in size than ε₂ in both, and no such range is 0.05 eV wide. Within that stretch it comes nearest at 2.69 eV, where ε is 5.3 + 11i along a, −4.7 + 9.6i along b and −0.17 + 13i along c."]}, "run_times": {"this_property": ["r²SCAN single point with independent-particle optics (14 atoms, 288 k-points, 144-point k-mesh for the optics, 188 bands, k·p interpolation between the k-points): 2.7 min on 4 vCPUs (AMD EPYC)."]}}